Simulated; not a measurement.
{"formula": "CaLaPt", "space_group": "F-43m", "property": "vacancy", "of": {"defect": "Ca vacancy", "charge": 0}, "method": {"name": "r²SCAN supercell, relaxed in a fixed cell", "program": "dft", "known_error": "In 25 pure metals the vacancy's energy was 0.3 eV from the measured one on average and up to 1.1 eV off; no alloy or metallic compound was checked, and of magnetic compounds only two oxides, whose O vacancies were 0.3 and 0.9 eV too high."}, "notes": ["It is in a supercell of 48 atoms that repeats every 12.3 Å.", "In the compound the chemical potential of Ca is at most its element's, and wherever it is lower, the vacancy costs less by as much.", "The values leave out spin–orbit coupling."], "caution": "Some of these results are doubtful; see the notes after them.", "values": {"formation_energy_with_its_atom_put_in_its_element_eV": 0.49, "the_same_with_no_atom_moved_eV": 1.53, "element_as": "fcc Ca (space group Fm-3m)", "change_of_net_moment_muB": 0.0}, "structure": {"cell": {"a": 7.081}, "sites": [["Ca", "4a", 0, 0, 0], ["La", "4b", 0.5, 0.5, 0.5], ["Pt", "4c", 0.25, 0.25, 0.25]], "relaxed_in": "r²SCAN", "starting_structure": "a calculated one from the Open Quantum Materials Database"}, "ground_state": {"method": "r²SCAN", "program": "dft", "energy_above_hull_meV_per_atom": 75, "magnetic_order": "none"}, "notes_on_the_results": {"notes": ["The energy with no atom moved is rough, since it adds the gain by relaxing as found on the relaxation's coarser k-points.", "Relaxing moves the nearest atoms: 4 Pt by 0.27 Å outwards; 6 La by 0.32 Å inwards.", "The final run's finer k-points lowered the vacancy's energy by 0.10 eV, which is included. A learned potential (PET-OMat) gave DFT its first guess, and found no other low minimum by pushing the atoms around this vacancy. From the undistorted crystal, DFT reached the same energy.", "The remaining notes are on the crystal's structure and ground state.", "Another structure of this formula, one from Alexandria in space group P4/mmm, lies 67 meV per atom below the crystal."]}, "run_times": {"this_property": ["The learned potential PET-OMat, relaxations of a supercell with a vacancy (47 atoms, 1 defect position): 25 s on 16 vCPUs (AMD EPYC).", "r²SCAN relaxation in a fixed cell, 3 runs (3×3×3 k-mesh): from 26 s (47 atoms, 4 steps) to 78 s (47 atoms, 6 steps) on 16 vCPUs, summing to 2.2 min.", "r²SCAN single point, 6 runs (47 atoms): from 17 s (3×3×3 k-mesh) to 83 s (3×3×3 k-mesh, spin-polarised) on 16 vCPUs, summing to 5.5 min.", "r²SCAN single point, 2 runs (3 atoms): 10 s (432 k-points) and 18 s (2,000 k-points) on 4 vCPUs (Intel Xeon).", "Together these used 2.2 vCPU-hours.", "Its runs, timed or not, include those on the perfect crystal, but not any shared ones behind its element's energy."]}}